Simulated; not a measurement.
{"formula": "Sr3In8Ge3", "space_group": "Immm", "property": "electric field gradients and quadrupole couplings", "method": {"name": "r²SCAN", "program": "dft", "known_error": "In our tests on 74 crystals, 83 quadrupole couplings of various elements lay typically 10% from the measured ones, and within 25% four times in five, though small ones can be far off."}, "notes": ["The gradients are for atoms at rest. Vzz is the tensor's principal value of largest size. A coupling is the size of eQVzz/h, for the isotope's tabulated quadrupole moment Q (Stone, IAEA, INDC(NDS)-0833, 2021). A site's number counts its element's sites in the structure's order.", "Spin–orbit coupling is left out, which can move the gradients at and beside In. In our tests it moved some heavy elements' by next to nothing, and Bi's in Bi₂Se₃ by over half."], "caution": "Some of these results are doubtful; see the notes after them.", "values": {"sites": {"Sr1": {"Vzz_1e21_V_per_m2": -1.57, "asymmetry": 0.24, "isotope": "87Sr", "quadrupole_coupling_size_MHz": 11.6, "highest_NQR_line_MHz": 1.92}, "Sr2": {"Vzz_1e21_V_per_m2": 1.53, "asymmetry": 0.34, "isotope": "87Sr", "quadrupole_coupling_size_MHz": 11.3, "highest_NQR_line_MHz": 1.86}, "In1": {"Vzz_1e21_V_per_m2": -7.68, "asymmetry": 0.1, "Vzz_axis": "at 50° to its shortest bond (to In)", "isotope": "115In", "quadrupole_coupling_size_MHz": 143, "highest_NQR_line_MHz": 23.9}, "In2": {"Vzz_1e21_V_per_m2": 3.19, "asymmetry": 0.37, "Vzz_axis": "towards a neighbouring Ge", "isotope": "115In", "quadrupole_coupling_size_MHz": 59.6, "highest_NQR_line_MHz": 9.82}, "Ge1": {"Vzz_1e21_V_per_m2": 10.5, "asymmetry": 0.62, "isotope": "73Ge", "quadrupole_coupling_size_MHz": 49.6, "highest_NQR_line_MHz": 8.0}, "Ge2": {"Vzz_1e21_V_per_m2": 7.93, "asymmetry": 0.29, "isotope": "73Ge", "quadrupole_coupling_size_MHz": 37.6, "highest_NQR_line_MHz": 6.22}}}, "structure": {"cell": {"a": 5, "b": 11.169, "c": 13.468}, "sites": [["Sr", "2a", 0, 0, 0], ["Sr", "4i", 0, 0, 0.3257], ["In", "8l", 0, 0.2755, 0.1365], ["In", "8l", 0, 0.3715, 0.3419], ["Ge", "2d", 0.5, 0, 0.5], ["Ge", "4h", 0, 0.2047, 0.5]], "relaxed_in": "r²SCAN", "starting_structure": "a guess, made by putting other elements into a known structure and scaling its cell"}, "ground_state": {"method": "r²SCAN", "program": "dft", "energy_above_hull_meV_per_atom": 111, "magnetic_order": "none"}, "notes_on_the_results": {"notes": ["By Löwdin's projections, In1's p orbital along the axis of Vzz holds 0.74 electrons, and the two across it 0.59 each on average; In2's p orbital along the axis of Vzz holds 0.64 electrons, and the two across it 0.73 each on average. These counts move charge from anions to cations, so they compare only between sites with like neighbours, and to about 0.03 electron. In our tests an imbalance of under 0.2 electron followed the gradient poorly.", "At Sr1, Sr2, Ge1 and Ge2, a coarser mesh of k-points may change the gradient by up to a quarter, or by 0.04 × 10²¹ V/m² where it is small."]}, "run_times": {"this_property": ["r²SCAN single point with electric field gradients, 2 runs (14 atoms): 13 s (640 k-points) and 23 s (288 k-points) on 16 vCPUs.", "r²SCAN single point (14 atoms, 288 k-points): 20 s on 16 vCPUs (AMD EPYC).", "Together these used 15 vCPU-minutes."]}}